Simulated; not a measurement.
{"formula": "MgCu2", "space_group": "Fd-3m", "property": "relaxed structure and ground state", "method": {"name": "r²SCAN+rVV10", "program": "dft", "in_general": "The crystal is relaxed with density functional theory in a plane-wave PAW code, using r²SCAN+rVV10, with spin. That is r²SCAN, a meta-GGA functional, with the nonlocal rVV10 term for dispersion forces. DFT starts from a learned potential's guess (PET-MAD or PET-OMat) where that lies near the starting structure, and from the starting structure too where the guess goes far. A few collinear magnetic orders are tried wherever a moment survives, and the relaxation keeps the starting symmetry unless such an order lowers it. All this is at 0 K, for perfectly ordered crystals, without zero-point energy, spin–orbit coupling or a Hubbard U."}, "structure": {"origin_choice": 2, "cell": {"a": 6.933}, "sites": [["Mg", "8a", 0.125, 0.125, 0.125], ["Cu", "16d", 0.5, 0.5, 0.5]], "relaxed_in": "r²SCAN+rVV10", "starting_structure": "a measured one from the Crystallography Open Database", "before_relaxation": {"space_group": "Fd-3m", "origin_choice": 2, "cell": {"a": 7.021}, "sites": [["Mg", "8a", 0.125, 0.125, 0.125], ["Cu", "16d", 0.5, 0.5, 0.5]]}}, "values": {"volume_Å3_per_atom": 13.89, "density_g_per_cm3": 6.03, "formation_energy_eV_per_atom": -0.11, "cohesive_energy_eV_per_atom": 3.47, "band_gap_eV": 0.0, "magnetic_order": "none"}, "measured": ["Measured at an unlisted temperature: a = 7.021 Å (Zeitschrift für Metallkunde 43, 396, 1952; COD 1524810). The relaxed volume is 3.7% smaller."], "notes_on_the_results": {"notes": ["Relaxed MgCu₂: space group Fd-3m, 6 atoms in the primitive cell, 13.89 Å³ per atom, 6.03 g/cm³", "Neighbours: Mg has 12 Cu at 2.87 Å and 4 Mg at 3.00 Å. Cu has 6 Cu at 2.45 Å and 6 Mg at 2.87 Å [icosahedron].", "Formation energy: −0.110 eV per atom, from hcp Mg (space group P6_3/mmc) and fcc Cu (space group Fm-3m).", "Cohesive energy: 3.47 eV per atom, from free atoms. The elements' own are Mg 1.82, Cu 4.13.", "Magnetism: no moments. No lower state came from starting with parallel spins.", "Band gap (r²SCAN+rVV10): none, so it is a metal. The density of states at the Fermi level, averaged over about 0.1 eV, is 0.39 per eV per atom."]}, "run_times": {"this_calculation": ["r²SCAN+rVV10 single point, 5 runs (6 atoms): from 6 s (7×7×7 k-mesh, light settings) to 21 s (5×5×5 k-mesh, spin-polarised) on 4 vCPUs (AMD EPYC), summing to 63 s.", "r²SCAN+rVV10 relaxation (6 atoms, 432 k-points, 4 steps): 30 s on 4 vCPUs (AMD EPYC).", "r²SCAN+rVV10 single point with band energies (6 atoms, 8×8×8 k-mesh, bands at 108 k-points): 15 s on 4 vCPUs (AMD EPYC).", "Together these used 7.2 vCPU-minutes."]}}